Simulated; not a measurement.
{"step": "SiHI3* → SiHI2* + I*", "face": "C54-TiSi₂(131)", "about": "Part of a network of reactions for the thermal atomic layer deposition of TiSi2 on itself. The slab was cut from the crystal at rev-vdW-DF2's lattice (a = 4.805, b = 8.267, c = 8.541 Å), and is 7.5 Å thick, with its lowest 50% of atoms held and Si and Ti outermost. In rev-vdW-DF2 its surface energy is 10% above that of the lowest face that was tried, (111), at chemical potentials midway between those of the film's equilibria with its two neighbouring solids. In rev-vdW-DF2's tests of this slab with Cl, CO and an adatom, a finer k-mesh than the energies' moved an energy of adsorption by up to 0.01 eV (0.8%), a wider cell (where the site was the same) by 0.008 eV (0.5%), and more held layers by 0.01 eV (0.7%), where the percentages are of those energies' mean size. By rev-vdW-DF2's static energies this ending would take up more Si even at the film's Si-poor limit, so a lone fragment here binds to a face that would probably be partly covered. The film is taken to be this form of the crystal, though it may grow in another, or be amorphous.", "method": "Plane-wave PAW DFT in our DFT code. rev-vdW-DF2 made the structures and vibrations, from starts that learned potentials proposed, and r²SCAN+rVV10, optB88-vdW and RPBE are single points on those structures. optB88-vdW is close kin to rev-vdW-DF2, so their agreement shows little, and RPBE has no dispersion, so it binds large fragments too weakly. A star marks what is adsorbed. Each fragment is alone in its cell on a clean face, where a film that grows is crowded and rough. Energies are electronic, with no zero-point energy unless they say so. The slab is Ti24Si48, with its lowest 36 atoms held, in a cell of 1.11 nm² by 25 Å, with a dipole correction. Its k-mesh is 2×2 shifted for structures and 3×3 shifted for energies, which are extrapolated from a Gaussian smearing of 0.2 eV. Each energy had a search for lower electronic states. rev-vdW-DF2's also tested for a magnet, and the other methods have spin only where it found one. Wavenumbers are with the slab held still, so by the reduced mass the stretch of a bond to one of its atoms is too low, by up to about half where that atom is much the lighter. Reactants and products are each at their lowest found, and apart, from runs that aren't among those timed here. For a metal complex that any cycle doses, a whole silane, H2, O2, O3 and N2O, that is only among the forms in which it lands from the gas. Free molecules and solids were relaxed in rev-vdW-DF2 too, in cells and meshes of their own, and each method has one cutoff for them and the slab. Atoms count as bonded within 1.22 times the sum of their covalent radii plus 0.1 Å, and hollows of different stacking aren't told apart.", "search": "The learned potential PET-MAD began 18 scans and 40 guesses with the bonds half made, and refined the lowest, which it also tried at 24 other places. Another learned potential climbed from 32 copies of the lowest tops. A second search began from a low pose of SiHI3* that DFT had relaxed. DFT tried 3 of the lowest paths, and a lower one may exist. Moves between sites and conformers are taken to be faster than the step. One calculator jumped between all these structures, which is the likely cause of any warning on its trajectory's energy.", "known_errors": ["Against 15 barriers of small molecules on Ru, Rh, Ir and NiAl, derived from measurements (three are those of functionals that match molecular beams, one of them RPBE), the mean absolute error was 0.41 eV (46% of the mean size) in rev-vdW-DF2, 0.50 (55%) in r²SCAN+rVV10, 0.35 (39%) in optB88-vdW and 0.16 (18%) in RPBE. On average rev-vdW-DF2 put the 7 from the gas 0.56 eV (77%) too low, the 5 splittings on the surface 0.29 eV (31%) too low and the 3 recombinations 0.28 eV (22%) too high. In rev-vdW-DF2, 29 differences between them of over 0.2 eV (0.87 on average) were 58% off, and 86% had the right sign. So rev-vdW-DF2 missed our pass mark (0.2 eV and 25%, with differences under 50% off and 85% right in sign). RPBE met it. Trends between faces are barely tested. No measured case had a halogen, a precursor or a large ligand, or was on Mo or a silicide.", "A random 162 steps were searched again on PET-MAD alone, about three times as hard and from another seed. In rev-vdW-DF2 its top was over 0.1 eV lower (about 14% of a typical barrier) in 24, and that much higher in 11. Only 10 of the lower ones were converged saddles that lead to the products, and those were at most 0.5 eV lower.", "As a test of the program alone, VASP made r²SCAN+rVV10 single points on the same structures for 1099 steps of smaller fragments without spin. Its barriers differed from our DFT code's by a mean 0.004 eV (0.6% of their mean size), and by at most 0.03."], "outcome": "The top is a saddle that was converged on DFT's forces, with a negative curvature along its mode. DFT relaxations from its two sides gave the structures before and after it. Those could stop at 0.05 eV/Å, so either may be a shelf and no true minimum.", "top_above_the_reactants_eV": {"rev-vdW-DF2": 0.03, "r²SCAN+rVV10": 0.06, "optB88-vdW": 0.04, "RPBE": 0.07, "range": "0.04 eV, of values near zero (0.03 eV without RPBE)"}, "top_above_the_free_molecule_eV": {"rev-vdW-DF2": -2.93, "r²SCAN+rVV10": -2.77, "optB88-vdW": -2.94, "RPBE": -1.2, "range": "1.74 eV, 71% of their mean size (0.17 eV without RPBE)", "signs": "agree"}, "reaction_energy_eV": {"rev-vdW-DF2": -1.02, "r²SCAN+rVV10": -1.13, "optB88-vdW": -1.02, "RPBE": -1.2, "range": "0.18 eV, 16% of their mean size (0.11 eV without RPBE)", "signs": "agree"}, "rates": {"about": "By transition-state theory, at kT/h over the highest in free energy of the top and the two sides, with no tunnelling, diffusion or count of equivalent paths. Where two fragments meet, a constant is per site, and is to be multiplied by both coverages. The adsorbate's atoms vibrate harmonically on a rigid slab, with imaginary modes and those under 50 cm⁻¹ raised to that, which understates the entropy of what is loosely bound.", "°C": [200, 300, 400], "forward": {"rev-vdW-DF2_zero_point_change_to_the_top_eV": -0.02, "rev-vdW-DF2_prefactor_over_the_top_at_300_°C_per_s": "3.7e+12", "log10_rate_constant_per_s": {"rev-vdW-DF2": [12.4, 12.4, 12.5], "r²SCAN+rVV10": [12.0, 12.2, 12.2], "optB88-vdW": [12.3, 12.3, 12.4], "RPBE": [12.0, 12.1, 12.2], "range": [0.4, 0.3, 0.3], "range_without_RPBE": [0.4, 0.2, 0.3]}}, "backward": {"rev-vdW-DF2_zero_point_change_to_the_top_eV": -0.01, "rev-vdW-DF2_prefactor_over_the_top_at_300_°C_per_s": "4.2e+12", "log10_rate_constant_per_s": {"rev-vdW-DF2": [1.6, 3.5, 4.9], "r²SCAN+rVV10": [0.0, 2.3, 3.8], "optB88-vdW": [1.4, 3.4, 4.8], "RPBE": [-0.8, 1.6, 3.2], "range": [2.4, 1.9, 1.7], "range_without_RPBE": [1.6, 1.2, 1.1]}}, "from_the_gas": {"about": "Of an ideal gas that is trapped at every collision, and then either leaves or takes this step, on 15 sites a nm².", "collisions_per_site_and_s_at_10_Pa": [4000.0, 3600.0, 3300.0], "log10_chance_per_collision": {"rev-vdW-DF2": [0.0, 0.0, 0.0], "r²SCAN+rVV10": [0.0, 0.0, 0.0], "optB88-vdW": [0.0, 0.0, 0.0], "RPBE": [0.0, 0.0, 0.0], "range": [0.0, 0.0, 0.0], "range_without_RPBE": [0.0, 0.0, 0.0]}}}, "in_rev-vdW-DF2": {"apart": {"SiHI3*": "I to 1 Ti (×3); Si to 1 Ti", "I*": "I to 1 Ti", "SiHI2*": "I to 1 Ti (×2); Si to 1 Si and 2 Ti"}, "along_the_path": {"before": {"eV_against_the_top_on_the_structures_mesh": -0.03, "parting_Si2–I5_Å": 2.7, "bonded": "I to 1 Ti (×3); Si to 1 Ti"}, "top": {"eV_against_the_top_on_the_structures_mesh": 0.0, "parting_Si2–I5_Å": 2.98, "bonded": "I to 1 Ti (×2); Si to 1 Ti; I to 1 Si and 1 Ti"}, "after": {"eV_against_the_top_on_the_structures_mesh": -1.49, "parting_Si2–I5_Å": 4.64, "bonded": "I to 1 Ti (×2); Si to 3 Si and 2 Ti; I to 2 Si and 1 Ti"}}, "at_the_top": {"bonds_to_the_slab_Å": {"I1–Ti(s)": [2.82], "Si2–Ti(s)": [2.58], "I4–Ti(s)": [2.73], "I5–Ti(s)": [2.92], "I5–Si(s)": [2.98]}, "own_bonds_Å": {"I1–Si2": 2.94, "Si2–H3": 1.51, "Si2–I4": 2.79, "Si2–I5": 2.98}, "bader_charge_e": -0.99, "bader_charges_e": {"I1": -0.44, "Si2": 0.88, "H3": -0.61, "I4": -0.44, "I5": -0.38}, "work_function_eV": {"clean": 4.38, "with_it": 4.79}, "d_band_centre_of_the_bonded_atoms_when_clean_eV": 1.04, "largest_move_of_a_slab_atom_Å": 0.26, "wavenumbers_cm-1": "88i 27 32 35 42 63 79 94 100 110 164 225 414 735 2058", "structure_Å": "I1 0.00 0.00 2.54; Si2 -2.31 -1.77 2.12; H3 -2.37 -1.47 3.60; I4 -4.62 -3.26 2.61; I5 -0.74 -4.30 2.25; Ti(s) -1.07 -0.84 0.07; Ti(s) -4.80 -4.03 0.00; Ti(s) -0.14 -3.82 -0.57; Si(s) -2.41 -5.11 -0.07"}}, "notes": ["Past the top further bonds part, to give SiH* + 3 I*, so the path doesn't end at the equation's products, and any backward rate follows only from detailed balance."], "doubts": ["Some of these results are doubtful; see the notes after them."], "notes_on_the_results": {"doubts": ["On PET-MAD the molecule broke as it landed in 71 of 112 tries, so it probably also has a faster way to split than this one."]}, "run_times": ["a search for a fragment's poses with the learned potential PET-MAD (77 atoms): 1,366 s on 16 vCPUs (Intel Xeon).", "a search for a step's saddles with the learned potential PET-MAD, 2 runs (77 atoms): 996 to 1,340 s each on 16 vCPUs (AMD EPYC).", "rev-vdW-DF2 search for a saddle and its ends in our DFT code, with the learned potential PET-MAD choosing the steps, 3 runs (77 atoms): 514 to 796 s each on 16 vCPUs (AMD EPYC, Intel Xeon).", "rev-vdW-DF2 relaxation of a slab in our DFT code (72 atoms): 31 s on 16 vCPUs (AMD EPYC).", "rev-vdW-DF2 single point on a slab in our DFT code, with a search for lower electronic states, 3 runs (72 to 77 atoms): 14 to 371 s each on 16 vCPUs (AMD EPYC, Intel Xeon).", "r²SCAN+rVV10 single point on a slab in our DFT code, with a search for lower electronic states, 2 runs (72 to 77 atoms): 104 to 118 s each on 16 vCPUs (AMD EPYC).", "optB88-vdW single point on a slab in our DFT code, with a search for lower electronic states, 2 runs (72 to 77 atoms): 31 to 113 s each on 16 vCPUs (AMD EPYC, Intel Xeon).", "RPBE single point on a slab in our DFT code, with a search for lower electronic states, 2 runs (72 to 77 atoms): 40 to 42 s each on 16 vCPUs (AMD EPYC, Intel Xeon).", "searches for saddles and their ends with a learned potential, and not DFT (77 atoms): 27 s on one shared H100.", "rev-vdW-DF2 force constants of an adsorbate by finite differences in our DFT code (77 atoms): 451 s on 16 vCPUs (Intel Xeon)."]}